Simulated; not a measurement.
{"step": "SiH2I2* → SiHI2* + H*", "covered_by": "I*, 10 in the cell, or 6.5 a nm²", "face": "TaSi₂(10-12)", "about": "Part of a network of reactions for the thermal atomic layer deposition of TaSi2 on itself. The slab was cut from the crystal at rev-vdW-DF2's lattice (a = 4.800, c = 6.586 Å), and is 7.6 Å thick, with its lowest 52% of atoms held and Si outermost. In rev-vdW-DF2 it had the lowest surface energy of 24 endings of 6 low-index faces that aren't polar, each in its smallest cell, at chemical potentials midway between those of the film's equilibria with its two neighbouring solids. In rev-vdW-DF2's tests of this slab with Cl, CO and an adatom, a finer k-mesh than the energies' moved an energy of adsorption by up to 0.009 eV (0.6%), a wider cell (where the site was the same) by 0.01 eV (0.7%), and more held layers by 0.06 eV (3.8%), where the percentages are of those energies' mean size.", "method": "Plane-wave PAW DFT in our DFT code. rev-vdW-DF2 made the structures and vibrations, from starts that learned potentials proposed, and r²SCAN+rVV10, optB88-vdW and RPBE are single points on those structures. optB88-vdW is close kin to rev-vdW-DF2, so their agreement shows little. RPBE has no dispersion, so it binds large fragments too weakly, to the slab and to each other. A star marks what is adsorbed. Energies are electronic, with no zero-point energy unless they say so. PET-MAD ran with D3 dispersion. The slab is Ta27Si60, with its lowest 45 atoms held, in a cell of 1.53 nm² by 27.5 Å, with a dipole correction. Its k-mesh is 2×2 shifted for structures and 3×3 shifted for energies, which are extrapolated from a Gaussian smearing of 0.2 eV. Each energy had a search for lower electronic states. rev-vdW-DF2's also tested for a magnet, and the other methods have spin only where it found one. In a bond or a structure the slab's atoms are marked (s) and the layer's (l), and z is from the slab's highest atom under the layer alone. Atoms count as bonded within 1.22 times the sum of their covalent radii plus 0.1 Å, and hollows of different stacking aren't told apart. Wavenumbers are with the slab held still, so by the reduced mass the stretch of a bond to one of its atoms is too low, by up to about half where that atom is much the lighter. The layer is held still too, so the stretch of a heavy atom's bond to one of its light atoms can be several times too low. The layer's copies are spectators, and whatever the equation names is added to them. Every structure has that same count, which stay whole on the slab but are arranged anew, and its energy is taken against the layer alone, as its own search arranged it, which needn't be the lowest way. What is added can squeeze the spectators into the rest of a small cell, which can cost more than on a wide face at this coverage. Only a metal atom that is added, bare or in a complex, may bond to spectators, and not if one of its ligands is their like. Any other bond to one counts as another species, and so as another step. Whether such a layer would form, or last at a process's temperature, isn't tested here. Each reactant and product is at its lowest found, in a cell of its own with the whole layer. But SiH2I2* was sought by landing the free molecule, so a lower form may lie behind a barrier. A path may pass through such a form, and the values still count from the given one.", "the_layer_alone_in_rev-vdW-DF2": {"copies_by_their_bonds": {"I to 1 Si and 1 Ta": 5, "I to 1 Si": 4, "I to 1 Ta": 1}, "it_rebuilds_the_face": "It moves atoms of the slab by up to about 0.8 Å."}, "search": "The learned potential PET-MAD began 18 scans and 40 guesses with the bonds half made, tried tops in 112 further arrangements of the spectators, and refined the lowest. Another search began from a low pose of SiH2I2* that DFT had relaxed. DFT tried only the lowest few paths, and a lower one may exist. Moves between sites, of the spectators too, are taken to be faster than the step.", "known_errors": ["Against 15 barriers of small molecules on Ru, Rh, Ir and NiAl, derived from measurements (three are those of functionals that match molecular beams, one of them RPBE), the mean absolute error was 0.41 eV (46% of the mean size) in rev-vdW-DF2, 0.50 (55%) in r²SCAN+rVV10, 0.35 (39%) in optB88-vdW and 0.16 (18%) in RPBE. On average rev-vdW-DF2 put the 7 from the gas 0.56 eV (77%) too low, the 5 splittings on the surface 0.29 eV (31%) too low and the 3 recombinations 0.28 eV (22%) too high. In rev-vdW-DF2, 29 differences between them of over 0.2 eV (0.87 on average) were 58% off, and 86% had the right sign. So rev-vdW-DF2 missed our pass mark (0.2 eV and 25%, with differences under 50% off and 85% right in sign). RPBE met it. Trends between faces are barely tested. No measured case had a halogen, a precursor or a large ligand, or was on Mo or a silicide.", "That check is of clean faces. Among spectators only two values were checked, water's binding among O on Ru and CO's barrier to burning among O on Rh (with 0.44 of a layer, against the measured 0.5), and the mean absolute error was 0.18 eV (20% of the mean size) in rev-vdW-DF2, 0.33 (37%) in r²SCAN+rVV10, 0.18 (21%) in optB88-vdW and 0.27 (30%) in RPBE. These are too few for a pass.", "A lower arrangement may exist. A fragment that is no step's reactant has seldom had such a start.", "Of 161 random states and tops on covered faces, a search twice as long from another seed found one lower by over 0.1 eV for 29 (18%), by 1.12 eV at most, and only a higher one for 25. It found one for 1 of the 2 that had none.", "In 14 random cases with no spin in the narrower cells, VASP's r²SCAN+rVV10 gave the saddles' heights over their two ends within 0.008 eV of this program's on average (1.0% of their mean size), and 0.04 eV at worst."], "outcome": "The top is a saddle that was converged on DFT's forces, with a negative curvature along its mode. DFT relaxations from its two sides gave the structures before and after it. Those could stop at 0.05 eV/Å, so either may be a shelf and no true minimum.", "top_above_the_reactants_eV": {"covered": {"r²SCAN+rVV10": 2.5, "optB88-vdW": 2.32, "RPBE": 3.38}, "clean": {"rev-vdW-DF2": 0.02, "r²SCAN+rVV10": 0.01, "optB88-vdW": 0.16, "RPBE": -0.13}}, "top_above_the_free_molecule_eV": {"covered": {"r²SCAN+rVV10": 1.94, "optB88-vdW": 1.74, "RPBE": 3.54, "signs": "agree"}, "clean": {"rev-vdW-DF2": -1.14, "r²SCAN+rVV10": -1.14, "optB88-vdW": -0.99, "RPBE": -0.07}}, "top_above_the_products_eV": {"covered": {"r²SCAN+rVV10": 1.68, "optB88-vdW": 1.41, "RPBE": 1.6}, "clean": {"rev-vdW-DF2": 0.48, "r²SCAN+rVV10": 0.52, "optB88-vdW": 0.56, "RPBE": 0.39}}, "reaction_energy_eV": {"covered": {"rev-vdW-DF2": 0.77, "r²SCAN+rVV10": 0.82, "optB88-vdW": 0.91, "RPBE": 1.78, "range": "1.01 eV, 94% of their mean size (0.14 eV without RPBE)", "signs": "agree"}, "clean": {"rev-vdW-DF2": -0.46, "r²SCAN+rVV10": -0.51, "optB88-vdW": -0.41, "RPBE": -0.52}}, "rise_of_the_top_from_the_clean_face_eV": {"r²SCAN+rVV10": 3.09, "optB88-vdW": 2.72, "RPBE": 3.61, "signs": "agree"}, "rates": {"about": "By transition-state theory, at kT/h over the highest in free energy of the top and the two sides, with no tunnelling, diffusion or count of equivalent paths. Where two fragments meet, a constant is per site, and is to be multiplied by both coverages. The adsorbate's atoms vibrate harmonically on a rigid slab, with imaginary modes and those under 50 cm⁻¹ raised to that, which understates the entropy of what is loosely bound. They leave out the layer's own vibrations and the entropy of its arrangements.", "°C": [200, 300, 400], "forward": {"rev-vdW-DF2_zero_point_change_to_the_top_eV": -0.11, "rev-vdW-DF2_prefactor_over_the_top_at_300_°C_per_s": "1.4e+12", "log10_rate_constant_per_s": {"rev-vdW-DF2": [-10.9, -6.8, -3.9], "r²SCAN+rVV10": [-13.4, -8.9, -5.7], "optB88-vdW": [-11.5, -7.3, -4.4], "RPBE": [-22.8, -16.6, -12.3], "range": [11.9, 9.8, 8.4], "range_without_RPBE": [2.5, 2.1, 1.8]}}, "backward": {"rev-vdW-DF2_zero_point_change_to_the_top_eV": -0.07, "rev-vdW-DF2_prefactor_over_the_top_at_300_°C_per_s": "6.3e+12", "log10_rate_constant_per_s": {"rev-vdW-DF2": [-2.4, 0.3, 2.2], "r²SCAN+rVV10": [-4.5, -1.4, 0.8], "optB88-vdW": [-1.6, 1.0, 2.8], "RPBE": [-3.6, -0.7, 1.4], "range": [2.9, 2.4, 2.0], "range_without_RPBE": [2.9, 2.4, 2.0]}}, "from_the_gas": {"about": "Of an ideal gas that is trapped at every collision, and then either leaves or takes this step, on 15 sites a nm². It assumes a free way to where the path begins, which may be a ready hole in the layer, so the real chance may be orders of magnitude lower.", "collisions_per_site_and_s_at_10_Pa": [4800.0, 4400.0, 4000.0], "log10_chance_per_collision_if_the_way_in_is_free": {"rev-vdW-DF2": [-23.1, -19.7, -17.3], "r²SCAN+rVV10": [-24.9, -21.2, -18.6], "optB88-vdW": [-22.7, -19.4, -17.1], "RPBE": [-42.0, -35.3, -30.6], "range": [19.3, 15.9, 13.5], "range_without_RPBE": [2.2, 1.8, 1.5]}}}, "in_rev-vdW-DF2": {"apart": {"SiH2I2*": "it lies clear of the slab", "H*": "H to 2 Ta", "SiHI2*": "Si to 1 Si"}, "along_the_path": {"before": {"eV_against_the_top_on_the_structures_mesh": -0.22, "parting_Si2–H4_Å": 1.68, "bonded": "Si to 1 Si and 1 Ta; H to 1 Ta"}, "top": {"eV_against_the_top_on_the_structures_mesh": 0.0, "parting_Si2–H4_Å": 2.04, "bonded": "Si to 1 Si; H to 1 Ta"}, "after": {"eV_against_the_top_on_the_structures_mesh": -0.45, "parting_Si2–H4_Å": 2.87, "bonded": "Si to 1 Si; H to 1 Si and 1 Ta"}}, "at_the_top": {"bonds_to_the_slab_Å": {"Si2–Si(s)": [2.4], "H4–Ta(s)": [1.86]}, "own_bonds_Å": {"I1–Si2": 2.58, "Si2–H3": 1.51, "Si2–I5": 2.56}, "bader_charge_e": -0.47, "bader_charges_e": {"I1": -0.41, "Si2": 1.38, "H3": -0.61, "H4": -0.43, "I5": -0.4}, "work_function_eV": {"the_layer_alone": 4.92, "with_it": 5.08}, "wavenumbers_cm-1": "146i 39 44 55 67 105 112 218 277 333 449 546 737 1454 2030", "to_the_nearest_spectators_Å": ["H3–I(l) 2.92", "I5–I(l) 3.52", "I1–I(l) 3.90"], "structure_Å": "I1 0.00 0.00 3.24; Si2 1.11 1.72 1.67; H3 -0.14 2.55 1.52; H4 0.93 0.02 0.54; I5 2.56 2.65 3.56; Si(s) 2.08 2.39 -0.42; Ta(s) 1.23 -0.22 -1.28; I(l) -2.51 3.58 2.88; I(l) 4.30 4.75 1.33; I(l) -2.13 -2.65 1.32"}}, "notes": ["SiH2I2* is bound differently on the clean face (I to 1 Si and 1 Ta; Si to 1 Si; I to 1 Ta), so the two faces' values are of unlike states.", "The clean face's top is no saddle.", "Where a top lies below the reactants or the products, the barrier is only the rise to the higher of those.", "In RPBE the reactant lies above the free molecule at this structure, so barriers and rates from that state mean little there."], "doubts": ["The barrier to getting through the layer from the gas has no estimate here, and may be what limits this step.", "Some of these results are doubtful; see the notes after them."], "notes_on_the_results": {"doubts": ["SiH2I2*, with the layer, moves an atom of the slab by about 0.88 Å, so it doesn't simply lie on the face as that was cut.", "In rev-vdW-DF2 4 of 6 starts of SiH2I2* didn't stay as they were. The lowest of those bonded to a spectator, or changed or pushed off one, 0.01 eV above the given state.", "On PET-MAD 22 of 112 starts of SiH2I2* broke up, so it may split where it reaches the slab, as most of those starts put it in a ready hole in the layer. Its state is only the lowest that stayed whole.", "In rev-vdW-DF2 3 of 5 starts of SiH2I2* on the clean face didn't stay as they were. The lowest of those became SiHI* + H* + I*, 0.74 eV below the given state, which may be short-lived.", "On PET-MAD 26 of 112 starts of SiH2I2* on the clean face broke up, so it may split as it lands. Its state is only the lowest that stayed whole.", "H*, with the layer, moves an atom of the slab by about 0.83 Å, so it doesn't simply lie on the face as that was cut.", "SiHI2*, with the layer, moves an atom of the slab by about 1.34 Å, so it doesn't simply lie on the face as that was cut.", "In rev-vdW-DF2 2 of 5 starts of SiHI2* on the clean face didn't stay as they were. The lowest of those became SiHI* + I*, 0.58 eV below the given state, which may be short-lived.", "The top, with the layer, moves an atom of the slab by about 1.52 Å, so it doesn't simply lie on the face as that was cut."]}, "run_times": ["a search for a fragment's layers with the learned potential PET-MAD (103 atoms): 1,424 s on 16 vCPUs (AMD EPYC).", "anneals by molecular dynamics, and relaxations with a learned potential, and not DFT (97 atoms): 120 s on one shared H100.", "relaxations with a learned potential, and not DFT (97 atoms): 1 s on one shared H100.", "rev-vdW-DF2 relaxation of a slab in our DFT code, 5 runs (97 atoms): 125 to 763 s each on 16 vCPUs (AMD EPYC, Intel Xeon).", "rev-vdW-DF2 single point on a slab in our DFT code, with a search for lower electronic states, 4 runs (97 to 102 atoms): 62 to 522 s each on 16 vCPUs (AMD EPYC).", "a search for a fragment's poses with the learned potential PET-MAD (92 atoms): 1,098 s on 16 vCPUs (AMD EPYC).", "a search for a step's saddles with the learned potential PET-MAD, 3 runs (92 to 102 atoms): 696 to 3,915 s each on 16 vCPUs (AMD EPYC, Intel Xeon).", "a search for a fragment's poses among spectators with the learned potential PET-MAD (102 atoms): 2,028 s on 16 vCPUs (Intel Xeon).", "rev-vdW-DF2 search for a saddle and its ends in our DFT code, with the learned potential PET-MAD choosing the steps, 2 runs (102 atoms): 2,801 to 3,148 s each on 16 vCPUs (Intel Xeon).", "r²SCAN+rVV10 single point on a slab in our DFT code, with a search for lower electronic states, 2 runs (97 to 102 atoms): 335 to 763 s each on 16 vCPUs (AMD EPYC, Intel Xeon).", "optB88-vdW single point on a slab in our DFT code, with a search for lower electronic states, 2 runs (97 to 102 atoms): 109 to 115 s each on 16 vCPUs (AMD EPYC, Intel Xeon).", "RPBE single point on a slab in our DFT code, with a search for lower electronic states, 2 runs (97 to 102 atoms): 93 to 99 s each on 16 vCPUs (AMD EPYC).", "rev-vdW-DF2 relaxation of a held top in our DFT code, with the learned potential PET-MAD choosing the steps (102 atoms): 325 s on 16 vCPUs (Intel Xeon).", "rev-vdW-DF2 force constants of an adsorbate by finite differences in our DFT code (102 atoms): 1,945 s on 16 vCPUs (Intel Xeon)."]}